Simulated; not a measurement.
{"defect": "interstitial B", "place": "1.2 Å from the electrode's outer plane at interface 1", "stack": "amorphous Al₂O₃ between Mo(110) electrodes with 6.2 more O per nm²", "series": ["Interstitial B, in a stack of amorphous Al₂O₃ between Mo(110) electrodes with 6.2 more O per nm², by its depth", "Interstitials at interface 1, in a stack of amorphous Al₂O₃ between Mo(110) electrodes with 6.2 more O per nm², by the element", "Interstitial B at the interface, for amorphous Al₂O₃ between electrodes, by the electrode"], "model": "The clean cell has 259 atoms and an area of 112 Å², with sides of 10.3 and 10.9 Å. It repeats the electrode and the oxide with no vacuum, so it's a shorted capacitor with two interfaces, whose outer planes of metal are 19.3 Å apart. The electrode is 5 atomic planes of bcc Mo(110). It has r²SCAN's lattice. The oxide has 7 O atoms beyond its formula for each interface. So thin a glass lies partly in layers along the electrodes. The learned potential PET-MAD melted the oxide and cooled it over 19 ps to its bulk's density, with springs that kept the electrode whole and the layers from mixing. r²SCAN took one of 3 such stacks, in which less space charge was frozen than in the lowest, tried 14 local disturbances on it (none of the last round lowered it by over 0.06 eV), and relaxed its atoms and period. It is one model, and a real interface has many structures. A barrier comes from a straight line through the oxide's inner potentials, extended towards the metal, though in a glass they can bend. ", "method": "Plane-wave PAW DFT, with waves that fade out about a cutoff of 510 eV and end at 561, a shifted 2×2×1 k-mesh and 0.2 eV of Gaussian smearing, extrapolated to none. The meta-GGA r²SCAN relaxed all the atoms. The screened hybrid HSE06, the meta-GGA LAK and the GGA PBEsol are single points on its structures. Each functional's last run had a search for lower electronic states, and a free spin unless a note says otherwise. A hybrid gives the oxide the widest gap of these, and is the least suited to the metal. The learned potential PET-MAD tried it in 14 voids of this region, and relaxed 26 more starts around the best. r²SCAN relaxed 6 of the resulting forms. Before r²SCAN's lowest form was chosen, another learned potential relaxed 64 distortions of the best so far, and r²SCAN relaxed 3 of the new forms that it gave. The lattice is the clean stack's. Every formation energy includes r²SCAN's step to a 4×4×1 mesh, which is +0.02 eV. The oxide's band edges are its bulk's in the same functional, lined up by the potential at its inner atoms. A glass's lie in the tails of its bands. The cell is neutral, so any charge on the defect comes from the electrodes, whose Fermi level sets it. Every value is for this cell's 8.9 × 10¹³ defects per cm², with no correction to a lone defect. Inside the oxide that density favours smaller charges, lowers a positive defect's levels and raises a negative one's. No value has vibrations or temperature.", "known_errors": "Against 10 measured barriers for electrons, in stacks with stoichiometric interfaces, HSE06 was 1.34 eV off on average (42% of their size), mostly too low. That failed our check, as it did no better between like cases than predicting no change. Against 8 measured barriers for electrons, in stacks with oxidised interfaces, HSE06 was 0.80 eV off on average (25% of their size), mostly too low. That failed our check, as it did no better between like cases than predicting no change. A defect's shift of the barrier had the measured sign in 9 of 9 cases in HSE06, as a median over sites, though 7 of those medians were under 0.1 eV. No formation energy or size of a shift was checked. Where this model's barriers differ from a real gate's, a defect inside the oxide can take another charge there, and its energy differs by about its charge times that. In r²SCAN, doubling the cell's area (at one k-point) lowered the formation energies of charged defects inside the oxide by 0.07 to 0.21 eV in HfO₂ (four cases, averaging 3.5% of their mean size) and by 0.4 to 0.5 eV in SiO₂ (three, 23%). It moved two in amorphous Al₂O₃ by −0.1 and +0.7 eV, the second of which had rebuilt the small cell's glass, and two at an interface by up to 0.06 eV. A harder search, from other random starts, agreed within 0.02 eV in 22 of 23 sampled cases, and lowered one O vacancy in a glass by 1.4 eV (23%). Both used only PET-MAD. Further starts from another learned potential lowered 5 of 50 cases by over 0.1 eV, by a median of 0.4 eV (19%) and up to 4.8, and the method says whether this case had those. No search annealed, so a lower form can still be missed, above all in a glass.", "notes": ["The barrier's shift is this form's, and not the defect's in general. In r²SCAN another form, in which no atom has left its site, is 0.55 eV higher, and at this cell's density shifts it by −0.09 eV instead of +0.16."], "conventions": "A formation energy exchanges atoms with α-rhombohedral B. A solid element has its r²SCAN structure and no spin. Edges and peaks count from the Fermi level, and the near atoms' places from the defect, with z rising through the oxide from interface 1 to 2. The barrier runs from the Fermi level to the oxide's conduction edge. The bands' shift fades towards a far electrode because the two are shorted. The barrier's shift follows that of the bands back to the nearer interface, and a positive one raises the electrode's effective work function. A peak is one in the density of Kohn–Sham states on the oxide's atoms near the defect, between −5 and +2.8 eV, and isn't a charge transition level. An orbital of both spins that lay wholly on those atoms would count as two states.", "formation_energy_eV": {"HSE06": -0.22, "LAK": 0.35, "r²SCAN": -0.17, "PBEsol": -0.39}, "electron_barrier_of_the_clean_interface_eV": {"HSE06": 1.79, "LAK": 1.5, "r²SCAN": 1.46, "PBEsol": 1.01}, "shift_of_that_barrier_eV": {"HSE06": 0.17, "LAK": 0.15, "r²SCAN": 0.16, "PBEsol": 0.16}, "agreement_of_the_functionals": {"formation_energy": "opposite signs, with a spread of 0.74 eV, or 262% of its mean size", "shift_of_the_barrier": "the same sign in all, with a spread of 0.02 eV, or 13% of its mean size"}, "relaxed_structure": {"r²SCAN": {"bonds_angstrom": {"B260": {"O248": 1.37, "Mo76": 2.17, "Mo66": 2.3, "Mo77": 2.32, "Mo65": 2.58}}, "broken_bonds_angstrom": {"Mo66–O248": 3.48, "Mo72–O165": 2.95, "Mo76–O247": 3.23, "Mo76–O248": 2.98, "Mo77–O248": 3.39, "O144–Al169": 2.47}, "largest_move_of_a_host_atom_angstrom": {"within 5 Å": 1.32, "beyond": 0.22}, "near_atoms_angstrom": {"B260": [0.0, 0.0, 0.0], "O248": [0.5, 0.22, 1.26], "Mo76": [1.2, 0.95, -1.54], "Mo66": [-1.44, -1.4, -1.13], "Mo77": [-1.46, 1.23, -1.31], "Mo65": [1.11, -1.93, -1.3], "Al169": [-0.16, -0.7, 2.61], "O166": [-0.39, -2.85, 0.18], "O216": [-1.04, 2.74, 0.08], "O165": [2.59, 1.45, -0.01], "O247": [2.75, -1.44, -0.02], "O144": [-1.41, 1.43, 2.58], "O246": [1.04, -2.05, 2.37], "Al201": [2.18, 1.99, 1.7], "O168": [-1.82, -1.31, 2.65], "Al225": [2.65, -1.45, 1.75], "Mo50": [-0.16, -0.34, -3.53]}}}, "other_minima_without_the_electronic_search": {"r²SCAN": [{"eV_higher": 0.04, "bonded_to": "three Mo and two O"}, {"eV_higher": 0.45, "bonded_to": "five Mo"}, {"eV_higher": 0.5, "bonded_to": "five Mo"}, {"eV_higher": 0.54, "bonded_to": "three O and two Mo"}, {"eV_higher": 0.79, "bonded_to": "five Mo and one O"}, {"eV_higher": 0.88, "bonded_to": "three Mo and two O"}]}, "electrons": {"HSE06": {"oxide_edges_nearest_the_defect_in_the_clean_stack_eV": {"valence": -3.65, "conduction": 1.79}, "those_edges_as_the_layer_of_defects_shifts_them_eV": {"valence": -3.46, "conduction": 1.98}, "peaks_that_it_adds_in_that_gap": [{"eV": -1.09, "state": "filled", "states_on_the_near_atoms": 0.4, "mostly_on": ["B260"]}], "bader_electrons_gained_by_the_electrode": 0.3, "bader_charges": {"B260": 0.38, "O248": -1.68, "Mo76": 0.3, "Mo66": 0.59, "Mo77": 0.39, "Mo65": 0.54}, "their_changes_from_the_clean_stack": {"O248": -0.31, "Mo76": -0.38, "Mo66": -0.17, "Mo77": -0.1, "Mo65": 0.13}, "spin_on_the_near_atoms_muB": 0.0, "shift_of_the_oxide's_bands_eV_by_distance_from_that_interface": {"4 Å": 0.19, "7 Å": 0.11, "10 Å": 0.04, "13 Å": 0.02, "16 Å": 0.0}}, "LAK": {"oxide_edges_nearest_the_defect_in_the_clean_stack_eV": {"valence": -2.98, "conduction": 1.5}, "those_edges_as_the_layer_of_defects_shifts_them_eV": {"valence": -2.8, "conduction": 1.68}, "peaks_that_it_adds_in_that_gap": [{"eV": -0.9, "state": "filled", "states_on_the_near_atoms": 0.4, "mostly_on": ["B260"]}], "bader_electrons_gained_by_the_electrode": 0.2, "bader_charges": {"B260": 0.29, "O248": -1.69, "Mo76": 0.32, "Mo66": 0.61, "Mo77": 0.42, "Mo65": 0.55}, "their_changes_from_the_clean_stack": {"O248": -0.29, "Mo76": -0.37, "Mo66": -0.15, "Mo77": -0.06, "Mo65": 0.16}, "spin_on_the_near_atoms_muB": 0.0, "shift_of_the_oxide's_bands_eV_by_distance_from_that_interface": {"4 Å": 0.17, "7 Å": 0.09, "10 Å": 0.03, "13 Å": 0.01, "16 Å": 0.0}}, "r²SCAN": {"oxide_edges_nearest_the_defect_in_the_clean_stack_eV": {"valence": -2.92, "conduction": 1.46}, "those_edges_as_the_layer_of_defects_shifts_them_eV": {"valence": -2.73, "conduction": 1.64}, "peaks_that_it_adds_in_that_gap": [{"eV": -0.87, "state": "filled", "states_on_the_near_atoms": 0.4, "mostly_on": ["B260"]}], "bader_electrons_gained_by_the_electrode": 0.26, "bader_charges": {"B260": 0.36, "O248": -1.68, "Mo76": 0.3, "Mo66": 0.59, "Mo77": 0.39, "Mo65": 0.54}, "their_changes_from_the_clean_stack": {"O248": -0.31, "Mo76": -0.38, "Mo66": -0.17, "Mo77": -0.09, "Mo65": 0.13}, "spin_on_the_near_atoms_muB": 0.0, "shift_of_the_oxide's_bands_eV_by_distance_from_that_interface": {"4 Å": 0.18, "7 Å": 0.1, "10 Å": 0.04, "13 Å": 0.02, "16 Å": 0.0}}, "PBEsol": {"oxide_edges_nearest_the_defect_in_the_clean_stack_eV": {"valence": -2.6, "conduction": 1.01}, "those_edges_as_the_layer_of_defects_shifts_them_eV": {"valence": -2.43, "conduction": 1.19}, "peaks_that_it_adds_in_that_gap": [{"eV": -0.79, "state": "filled", "states_on_the_near_atoms": 0.4, "mostly_on": ["B260"]}], "bader_electrons_gained_by_the_electrode": 0.29, "bader_charges": {"B260": 0.39, "O248": -1.64, "Mo76": 0.28, "Mo66": 0.56, "Mo77": 0.36, "Mo65": 0.52}, "their_changes_from_the_clean_stack": {"O248": -0.33, "Mo76": -0.37, "Mo66": -0.18, "Mo77": -0.1, "Mo65": 0.11}, "spin_on_the_near_atoms_muB": 0.0, "shift_of_the_oxide's_bands_eV_by_distance_from_that_interface": {"4 Å": 0.18, "7 Å": 0.1, "10 Å": 0.04, "13 Å": 0.02, "16 Å": 0.0}}}, "run_times": ["survey of an interstitial's places with the learned potential PET-MAD (260 atoms): 165 s on 16 vCPUs (AMD EPYC).", "search of the defect's forms with the learned potential PET-MAD (260 atoms): 436 s on 16 vCPUs (AMD EPYC).", "relaxation with r²SCAN, 10 runs (259 to 260 atoms): 69 to 527 s each on 16 vCPUs (AMD EPYC, Intel Xeon).", "single point with r²SCAN, 4 runs (259 to 260 atoms): 315 to 2,117 s each on 16 vCPUs (AMD EPYC, Intel Xeon).", "relaxations with a learned potential, and not DFT (260 atoms): 10 s on one shared H100.", "single point with HSE06, 2 runs (259 to 260 atoms): 155 to 192 s each on one H200.", "single point with LAK, 2 runs (259 to 260 atoms): 894 to 2,623 s each on 16 vCPUs (AMD EPYC, Intel Xeon).", "single point with PBEsol, 2 runs (259 to 260 atoms): 379 to 715 s each on 16 vCPUs (AMD EPYC, Intel Xeon)."]}